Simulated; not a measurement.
{"formula": "Hf5BN4", "space_group": "I4/m", "property": "plasma frequency and Fermi velocity", "method": {"name": "r²SCAN", "program": "The DFT code and BoltzTraP2 26.3.1", "known_error": "In our tests on 28 metals, its plasma frequencies missed the measured ones by 13% in the median and were mostly too high, most of all in the magnets Fe and FeSn, at 1.7 and 2.6 times the measured."}, "notes": ["BoltzTraP2 interpolated the bands from 644 irreducible k-points. The sums over the Fermi surface are at 300 K, without spin–orbit coupling. The plasma frequency is Drude's, unscreened. All electrons are taken to have one mean free path λ, which isn't calculated. Correlations that make electrons heavier are left out."], "structure": {"cell": {"a": 7.263, "c": 4.564}, "sites": [["Hf", "2a", 0, 0, 0], ["Hf", "8h", 0.2006, 0.4024, 0], ["B", "2b", 0, 0, 0.5], ["N", "8h", 0.1017, 0.6976, 0]], "relaxed_in": "r²SCAN", "starting_structure": "a calculated one from the Alexandria database"}, "values": {"plasma_frequency_eV": 6.09, "rms_fermi_velocity_1e5_m_per_s": 8.75, "resistivity_times_mean_free_path_1e-16_ohm_m2": 12.0, "lowest_plasma_frequency_eV": 5.63, "highest_plasma_frequency_eV": 6.93, "resistivity_times_mean_free_path_along_best_axis_1e-16_ohm_m2": 9.43, "resistivity_times_mean_free_path_along_worst_axis_1e-16_ohm_m2": 14.0}, "ground_state": {"method": "r²SCAN", "program": "dft", "energy_above_hull_meV_per_atom": 0, "magnetic_order": "none"}, "notes_on_the_results": {"notes": ["The plasma frequency is 5.63 eV in the ab plane and 6.93 along c, with a root mean square of 6.09. On their own k-mesh, these sums have 0.22 states per eV and atom at the Fermi level.", "The resistivity times λ is 14.0 × 10⁻¹⁶ Ω m² in the ab plane and 9.43 along c, with a harmonic mean of 12.0."]}, "run_times": {"this_property": ["r²SCAN single point with band energies (10 atoms, 360 k-points, bands at 94 k-points): 21 s on 4 vCPUs (AMD EPYC).", "r²SCAN single point with band energies, 4 runs (10 atoms, 360 k-points): from 10 s (bands at 282 k-points) to 17 s (bands at 644 k-points) on 16 vCPUs (AMD EPYC), summing to 50 s.", "BoltzTraP2, band interpolation and Boltzmann transport, 3 runs (10 atoms, 5 bands): from 7 s (94 irreducible k-points) to 8 s (644 irreducible k-points) on 4 vCPUs (AMD EPYC), summing to 23 s.", "Together these used 16 vCPU-minutes."]}}